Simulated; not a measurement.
{"formula": "BaGaSbO5", "space_group": "C2/c", "property": "lattice thermal conductivity", "of": {"temperature_K": 300}, "method": {"name": "harmonic phonons by finite displacements in r²SCAN", "program": "Our DFT code for the forces and phonopy 4.13 for the interpolation, with our own scripts for the force constants and sums", "known_error": "In our tests of r²SCAN, 11 of 136 crystals with a measured structure had an imaginary mode, and in 7 crystals whose lowest mode was at 20i to 73i cm⁻¹, VASP's lay within 9 cm⁻¹ of it."}, "notes": ["Wavevectors q are in the reciprocal axes of the conventional cell.", "The values leave out spin–orbit coupling.", "The remaining notes are on the crystal's structure and ground state.", "The gap in r²SCAN is typically 20 to 30% too narrow, by our tests."], "values": {"conductivity_W_per_m_K": null}, "structure": {"cell": {"a": 7.058, "b": 9.5, "c": 7.449, "beta": 113.94}, "sites": [["Ba", "4e", 0, 0.3373, 0.25], ["Ga", "4e", 0, 0.6938, 0.25], ["Sb", "4a", 0, 0, 0], ["O", "4e", 0, 0.0626, 0.25], ["O", "8f", 0.0929, 0.1941, 0.5986], ["O", "8f", 0.2048, 0.4294, 0.9131]], "relaxed_in": "r²SCAN", "starting_structure": "a calculated one from the Alexandria database"}, "ground_state": {"method": "r²SCAN", "program": "our DFT code", "energy_above_hull_meV_per_atom": 37, "magnetic_order": "none"}, "notes_on_the_results": {"notes": ["No conductivity was calculated, since the Boltzmann equation needs every phonon to be real.", "There are imaginary modes at 1 of the 7 wavevectors that were calculated. The lowest calculated mode is 34i cm⁻¹ at q = (0, 2/5, 0). It has 42% of its kinetic energy on Ba, 27% on O, 16% on Sb and 15% on Ga. O moves furthest. So the crystal would distort at 0 K, unless zero-point motion prevents it. Heat can make such a structure stable, which harmonic phonons can't show."]}, "run_times": {"this_property": ["Our DFT code, r²SCAN single point, 2 runs (16 atoms): 17 s (96 k-points) and 17 s (100 k-points) on 4 vCPUs (AMD EPYC).", "Our DFT code, r²SCAN single point, 135 runs: from 7 s (16 atoms, 96 k-points) to 49 s (80 atoms, 20 k-points) on 16 vCPUs (AMD EPYC), summing to 43 min.", "Our DFT code, r²SCAN DFPT permittivity and Born charges with their ground state (16 atoms, 84 k-points, further k-points of its own for the field's response): 22 s on 16 vCPUs (AMD EPYC).", "phonopy, phonon spectrum and thermal properties from given force constants (16 atoms): 5 s on 4 vCPUs (AMD EPYC).", "phonopy, phonon density of states from given force constants (16 atoms): 3 s on 4 vCPUs (AMD EPYC).", "Together these used 12 vCPU-hours."]}}